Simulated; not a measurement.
{"formula": "Ba8IrAu2", "space_group": "C2/m", "property": "one free layer's structure and bands, and the energy to peel it off the crystal", "method": {"name": "r²SCAN+rVV10", "program": "dft", "known_error": "In our tests its exfoliation energies lay within the wide scatter of measurements for three crystals and 35% under the one measurement for a fourth, and of gapless layers only graphene has been compared, whose work function it put 0.3 eV too low."}, "notes": ["The layer's values leave out spin–orbit coupling.", "The layer was relaxed with about 14 Å of vacuum between its images, keeping its symmetry, and wasn't tested for distortions or unstable vibrations. Its cell is converged to about 0.3% by its stress, with any steps made between relaxations in fixed cells.", "The space group and the ground state are the bulk crystal's, as are the sizes of the errors in the later notes, though their warnings about the method hold for the layer too."], "caution": "Some of these results are doubtful; see the notes after them.", "values": {"exfoliation_energy_meV_per_Å2": 36.0, "exfoliation_energy_meV_per_atom": 227, "layer_band_gap_eV": 0.0, "layer_states_at_fermi_level_per_eV_per_atom": 0.84, "layer_work_function_eV": 2.44, "layer_magnetic_order": "none", "layer_thickness_between_outermost_nuclei_Å": 5.29, "layer_strain_when_freed_percent": {"least": -1.6, "greatest": 2.5}, "layer_spacing_in_the_crystal_Å": 7.86, "shortest_contact_between_layers_Å": 4.62}, "structure": {"free_layer": {"layer_group_in_its_standard_setting": "c2/m11", "cell": {"a": 8.803, "b": 8.803, "gamma": 115.52}, "columns": ["element", "x", "y", "height_Å"], "atoms": [["Ba", 0.619, 0.381, -2.645], ["Ba", 0.1195, 0.8805, -2.374], ["Ba", 0.1084, 0.3526, -1.2], ["Ba", 0.6474, 0.8916, -1.2], ["Ba", 0.3526, 0.1084, 1.2], ["Ba", 0.8916, 0.6474, 1.2], ["Ba", 0.8805, 0.1195, 2.374], ["Ba", 0.381, 0.619, 2.645], ["Ir", 0.0, 0.0, 0.0], ["Au", 0.7329, 0.2671, -0.035], ["Au", 0.2671, 0.7329, 0.035]], "relaxed_in": "r²SCAN+rVV10"}, "bulk_crystal": {"cell": {"a": 15.14, "b": 9.163, "c": 7.857, "beta": 91.18}, "sites": [["Ba", "4i", 0.1198, 0, 0.3065], ["Ba", "4i", 0.3692, 0, 0.6567], ["Ba", "8j", 0.1177, 0.2353, 0.8429], ["Ir", "2a", 0, 0, 0], ["Au", "4i", 0.261, 0, 0.9976]], "relaxed_in": "r²SCAN+rVV10", "starting_structure": "a calculated one from the Alexandria database"}}, "ground_state": {"method": "r²SCAN+rVV10", "program": "dft", "energy_above_hull_meV_per_atom": 51, "magnetic_order": "none"}, "notes_on_the_results": {"notes": ["Those differ slightly, which adds to the error of any difference between the runs, and can by itself fail a check.", "The shortest contact between the crystal's layers is Ba–Ba, which may be partly a chemical bond, unlike those in the van der Waals crystals of our tests.", "The remaining notes are on the crystal's structure and ground state.", "Another structure of this formula, one from Alexandria in space group C2/m too but with its atoms arranged differently, lies 16 meV per atom below the crystal."]}, "run_times": {"this_property": ["r²SCAN+rVV10 single point, 7 runs (11 atoms, 441 k-points): 35 s to 2.1 min each on 16 vCPUs, summing to 8.8 min.", "r²SCAN+rVV10 single point, 4 runs (11 atoms, 49 k-points, cell with vacuum): from 37 s to 20 min (spin-polarised) on 16 vCPUs (Intel Xeon), summing to 30 min.", "r²SCAN+rVV10 relaxation in a fixed cell, 5 runs (11 atoms, 49 k-points, cell with vacuum): from 2.2 min (3 steps) to 3.8 min (6 steps) on 16 vCPUs (Intel Xeon), summing to 13 min.", "r²SCAN+rVV10 single point with band energies (11 atoms, 49 k-points, bands at 73 k-points, cell with vacuum): 2.1 min on 16 vCPUs (Intel Xeon).", "Together these used 14 vCPU-hours."]}}